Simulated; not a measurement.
{"formula": "V2F7", "space_group": "C2/c", "property": "a calculation that gave no result", "of": {"calculation": "magnetocrystalline anisotropy", "settings": {"functional": "r2SCAN", "self-consistent": false}}, "method": {"name": "magnetocrystalline anisotropy, for the crystal as relaxed in r²SCAN+U (U = 1 eV on V)", "program": "dft"}, "notes": ["The remaining notes are on the crystal's structure and ground state.", "In our tests on five chlorides and bromides, the gap in r²SCAN with a U was up to 1.5 eV too narrow. We have tested no fluoride, whose gap may be several eV too narrow.", "r²SCAN+U can choose the wrong magnetic order, or give one to a crystal that really has none.", "With a U, an order of the d orbitals can distort a crystal far more than it really does."], "structure": {"cell": {"a": 12.975, "b": 6.544, "c": 7.307, "beta": 123.98}, "sites": [["V", "4a", 0, 0, 0], ["V", "4c", 0.25, 0.25, 0], ["F", "4e", 0, 0.0992, 0.25], ["F", "8f", 0.1229, 0.2018, 0.0545], ["F", "8f", 0.1312, 0.1923, 0.6933], ["F", "8f", 0.2098, 0.4932, 0.4532]], "relaxed_in": "r²SCAN+U (U = 1 eV on V)", "starting_structure": "a calculated one from the Materials Project"}, "ground_state": {"method": "r²SCAN+U", "program": "dft", "energy_above_hull_meV_per_atom": 7, "magnetic_order": "antiferromagnetic"}, "notes_on_the_results": {"notes": ["The anisotropy is not settled, since the spins' response to spin–orbit coupling comes out unstable. An unstable response may be the method's fault, or the calculated collinear order may be no minimum.", "The remaining notes are on the crystal's structure and ground state.", "The crystal's relaxation began in space group Imma with 18 atoms in the primitive cell, and didn't keep that symmetry."]}, "run_times": {"this_calculation": ["r²SCAN single point with force-theorem magnetic anisotropy, stopped by an error, 3 runs (18 atoms, 48 k-points, spin-polarised): 73 s to 1.7 min each on 16 vCPUs (AMD EPYC), summing to 4.5 min."]}}